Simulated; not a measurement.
{"formula": "MgFe(SeO4)2", "space_group": "I-4m2", "property": "relaxed structure and formation energy", "method": {"name": "r²SCAN+U (U = 2.5 eV on Fe)", "program": "dft", "known_error": "On oxides and halides with a U in our tests, it missed measured formation enthalpies by 0.03 eV per atom and volumes by 1% on average. Its competing phases and elements may have used any of our builds. Put on one zero, their energies agreed within 0.13 meV per atom in nine of ten, but about one magnetic run in fifty ended in another state."}, "notes": ["A learned potential took the relaxation's first steps, and DFT finished it. No distortion of lower symmetry was looked for, except any that an order of spins or orbitals brings, so the crystal may be unstable against one.", "The hull is built from a list of measured and predicted phases of these elements, in the same method. Most of those were relaxed by a learned potential and then loosely by DFT, which in a few left the potential's cell as it was.", "The energies of the metals with a U, and of O₂, F₂ and Cl₂, each have a shift that is fitted to measured formation enthalpies.", "A label such as Se1 counts that element's sites, in the structure's order.", "The formation energy is relative to hcp Mg, Fe's fitted energy, trigonal Se and O₂'s fitted energy.", "Our list of phases has no other structure of this formula, so none was compared.", "Its gap is called direct or indirect in the zone of the magnetic cell, which is twice as large as the crystal's primitive cell and folds its bands.", "In our tests on oxides, the gap in r²SCAN with a U missed measured ones by 0.5 eV on average, and was about as often too wide as too narrow.", "r²SCAN+U can choose the wrong magnetic order, or give one to a crystal that really has none."], "caution": "Some of these results are doubtful; see the notes after them.", "structure": {"cell": {"a": 6.816, "c": 6.03}, "sites": [["Mg", "2a", 0, 0, 0], ["Fe", "2c", 0, 0.5, 0.25], ["Se", "2b", 0, 0, 0.5], ["Se", "2d", 0, 0.5, 0.75], ["O", "8i", 0.1837, 0, 0.677], ["O", "8i", 0.3149, 0, 0.0749]], "relaxed_in": "r²SCAN+U (U = 2.5 eV on Fe)", "before_relaxation": {"source": "a calculated one from the Alexandria database", "space_group": "I-4m2", "cell": {"a": 6.977, "c": 6.068}, "sites": [["Mg", "2a", 0, 0, 0], ["Fe", "2c", 0, 0.5, 0.25], ["Se", "2b", 0, 0, 0.5], ["Se", "2d", 0, 0.5, 0.75], ["O", "8i", 0.1818, 0, 0.6805], ["O", "8i", 0.3168, 0, 0.0715]]}}, "values": {"formation_energy_eV_per_atom": -1.292, "energy_above_hull_meV_per_atom": 132, "band_gap_eV": 1.81, "gap_is_direct": false, "least_direct_gap_eV": 1.92, "density_g_per_cm3": 4.34, "volume_Å3_per_atom": 11.67, "magnetic_order": "antiferromagnetic", "kind_of_order_is_decided_in_this_method": true, "net_moment_μB_per_formula_unit": 0.0, "dimensions_of_bonding": 3, "is_polar": false, "nearest_neighbours_Å": {"Se–O": 1.65, "Mg–O": 2.19, "Fe–O": 2.2}, "neighbours": {"Mg": "8 O (4 at 2.19 and 4 at 2.32 Å) [distorted MgO₈ triangular dodecahedron]", "Fe": "8 O (4 at 2.20 and 4 at 2.33 Å)", "Se1": "4 O at 1.65 Å [SeO₄ tetrahedron, angles 99 to 115°]", "Se2": "4 O at 1.65 Å [SeO₄ tetrahedron, angles 100 to 114°]", "O1": "1 Se at 1.65 Å, 1 Fe at 2.20 Å and 1 Mg at 2.32 Å", "O2": "1 Se at 1.65 Å, 1 Mg at 2.19 Å and 1 Fe at 2.33 Å"}, "shortest_distances_of_other_pairs_Å": {"Mg–Fe": 3.73}, "lowest_mixture_of_other_formulas": [{"formula": "MgSeO4", "space_group": "Cmcm", "share_of_atoms": 0.5, "formation_energy_eV_per_atom": -1.665, "structure_is_from": "the Materials Project"}, {"formula": "Fe2(SeO4)3", "space_group": "P2_1/c", "share_of_atoms": 0.236, "formation_energy_eV_per_atom": -1.024, "structure_is_from": "the Materials Project"}, {"formula": "Fe2O(SeO3)2", "space_group": "Pccn", "share_of_atoms": 0.229, "formation_energy_eV_per_atom": -1.267, "structure_is_from": "the Materials Project"}, {"formula": "Fe2O3", "space_group": "R-3c", "share_of_atoms": 0.035, "formation_energy_eV_per_atom": -1.703, "structure_is_from": "the Materials Project"}], "energy_above_that_mixture_meV_per_atom": 132}, "notes_on_the_results": {"notes": ["Through its 8 O, Mg shares edges with 4 Fe and 2 Se, and corners with 4 Se. Through its 8 O, Fe shares edges with 4 Mg and 2 Se, and corners with 4 Se. Through its 4 O, Se1 shares edges with 2 Mg, and corners with 4 Fe. Through its 4 O, Se2 shares edges with 2 Fe, and corners with 4 Mg.", "Occupations of the d shells' natural orbitals, out of 1 for each spin, with U = 2.5 eV on Fe: Fe, majority 1.00 × 4, 0.99 and minority 0.99, 0.05 × 4.", "The electrons with a U may settle in several states, and this is the lowest that a search found in this cell."]}, "run_times": {"relaxation_and_ground_state": ["The learned potential PET-OMat, first guess at the structure, which DFT may not use (12 atoms): 17 s on 4 vCPUs (Intel Xeon).", "r²SCAN+U single point (12 atoms, 4×4×4 k-mesh, spin-polarised): 19 s on 4 vCPUs (AMD EPYC).", "r²SCAN+U search for the lowest filling of the orbitals, 2 runs (spin-polarised, light settings): 21 s (12 atoms, 3×3×3 k-mesh) and 26 s (24 atoms, 16 k-points) on 4 vCPUs (AMD EPYC).", "r²SCAN+U single point, 11 runs: from 8 s (12 atoms, 4×4×4 k-mesh, light settings) to 26 s (48 atoms, 16 k-points, spin-polarised, light settings) on 4 vCPUs (AMD EPYC), summing to 3.1 min.", "r²SCAN+U single point, 2 runs (spin-polarised): 22 s (48 atoms, 4×4×4 k-mesh) and 26 s (24 atoms, 128 k-points) on 16 vCPUs (AMD EPYC).", "r²SCAN+U relaxation (12 atoms, 4×4×4 k-mesh, spin-polarised, 7 steps): 23 s on 4 vCPUs (AMD EPYC).", "r²SCAN+U single point with band energies, 2 runs (24 atoms, 128 k-points, spin-polarised): 28 s (bands at 18 k-points) and 32 s (bands at 56 k-points) on 16 vCPUs (AMD EPYC).", "Together these used 48 vCPU-minutes."]}}